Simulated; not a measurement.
{"formula": "NiGa(BO3)2", "space_group": "P-1", "property": "magnetic ground state among collinear orders", "method": {"name": "r²SCAN+U (U = 2.4 eV on Ni)", "program": "dft", "known_error": "On oxides and halides with a U in our tests, it told rightly whether a magnet has a net moment or is an antiferromagnet in 158 of 184, missed measured ordered moments by 0.3 μB on average, and gave an order to 10 of 11 that really have none. Its competing phases and elements may have used one too. Put on one zero, their energies agreed within 0.13 meV per atom in nine of ten, but about one magnetic run in fifty ended in another state."}, "notes": ["The moments are spins alone, and a site's is that within a sphere whose radius is about 0.4 of its atom's shortest bond.", "A label such as O3 counts that element's sites, in the structure's order.", "In our tests on oxides, the gap in r²SCAN with a U missed measured ones by 0.5 eV on average, and was about as often too wide as too narrow.", "With a U, an order of the d orbitals can distort a crystal far more than it really does."], "caution": "Some of these results are doubtful; see the notes after them.", "values": {"magnetic_order": "antiferromagnetic", "kind_of_order_is_decided_in_this_method": true, "net_moment_μB_per_formula_unit": 0.0, "site_moments_μB": {"Ni": [1.1, -1.1], "O3": [0.06, -0.06]}, "list_of_orders_from_another_structure_or_filling": [{"order": "the ground state's order (spins opposed in all of the Ni–Ni pairs at 4.50 Å, all at 4.54 Å, none at 5.34 Å and all at 5.37 Å)", "energy_meV_per_magnetic_atom": -2.8}, {"order": "spins opposed in none of the Ni–Ni pairs at 4.50 Å, all at 4.54 Å, none at 5.34 Å and none at 5.37 Å", "energy_meV_per_magnetic_atom": -1.8}, {"order": "spins opposed in all of the Ni–Ni pairs at 4.50 Å, none at 4.54 Å, all at 5.34 Å and none at 5.37 Å", "energy_meV_per_magnetic_atom": -1.2}, {"order": "parallel spins", "energy_meV_per_magnetic_atom": 0}]}, "structure": {"cell": {"a": 4.498, "b": 4.539, "c": 5.34, "alpha": 89.67, "beta": 65.57, "gamma": 61.73}, "sites": [["Ni", "1a", 0, 0, 0], ["Ga", "1g", 0, 0.5, 0.5], ["B", "2i", 0.4901, 0.7566, 0.2446], ["O", "2i", 0.1947, 0.0555, 0.2426], ["O", "2i", 0.2045, 0.2399, 0.7551], ["O", "2i", 0.4808, 0.4617, 0.2578]], "relaxed_in": "r²SCAN+U (U = 2.4 eV on Ni)", "starting_structure": "a calculated one from the Alexandria database"}, "ground_state": {"method": "r²SCAN+U", "program": "dft", "energy_above_hull_meV_per_atom": 60}, "notes_on_the_results": {"notes": ["By their coarse meshes of k-points, the list's energies can be several meV off.", "The runs in the list of orders had another structure, spin state or filling of the orbitals than the ground state, so their energies don't measure the coupling of its spins.", "The crystal's relaxation began in space group R-3 with 10 atoms in the primitive cell, and didn't keep that symmetry.", "Spins are opposed in all of the Ni–Ni pairs at 4.50 Å and in all at 4.54 Å. The spins form alternating (110) layers, 3.7 Å apart.", "This is the lowest state found from 15 collinear starts. The list's distances and energies, per Ni, are from rougher runs with fewer k-points, on one structure close to the final one. With the two compared states relaxed and with the full k-points, this state lies 2.8 meV per Ni below parallel spins. The list leaves out further states, from +0.8 up.", "The starting structure's symmetry leaves electrons in a partly filled degenerate level, so strains that split it were tried too, and led to this state.", "Parallel spins gain 70 meV per Ni on leaving the crystal's symmetry, under which the electrons share a degenerate level's orbitals equally. That comes from filling some of those orbitals rather than others, together with the distortion, and mostly from the filling if the atoms hardly move. The comparison of the orders allows for it.", "The electrons with a U may settle in several states, and this is the lowest that a search found in this cell. The orbitals with a U have less symmetry than the starting structure, and the atoms were free to follow."]}}